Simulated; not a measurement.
{"formula": "ScPd6Sb", "space_group": "P4/mmm", "property": "phonon-limited electrical resistivity", "method": {"name": "Harmonic phonons and their coupling to the electrons by linear response in PBEsol, with spin–orbit coupling, and then the Boltzmann equation, whose result our own script scales to the converged plasma energy", "program": "dft", "known_error": "In our tests on 16 heavy metals it gave 0.6 to 1.3 times the measured resistivities, and typically 0.85 times."}, "notes": ["The mesh of phonons stands for a supercell 11 Å wide. The electrons' smearing of 0.4 eV, with which the phonons were calculated, can hide a weak charge-density wave. For the sums over the Fermi surface, the phonons and their coupling were interpolated onto a much denser mesh.", "The resistivity that is given without an axis is the inverse of the conductivity's mean over directions, the mean free path is a mean too, and the plasma energy a root mean square.", "In our tests on 19 superconductors, which were without spin–orbit coupling, λ in PBEsol missed the value inferred from experiment by a factor of 1.4 on average.", "It's in PBEsol since we don't run r²SCAN's linear response with spin–orbit coupling."], "caution": "Some of these results are doubtful; see the notes after them.", "values": {"resistivity_300K_microohm_cm": 28, "resistivity_by_axis_300K_microohm_cm": {"a": 26, "c": 30}, "resistivity_rise_300K_percent_per_K": 0.35, "resistivity_77K_microohm_cm": 5.3, "resistivity_of_8nm_wire_along_best_of_three_axes_300K_microohm_cm": 58, "current_weighted_mean_free_path_300K_nm": 11, "drude_lifetime_300K_fs": 19, "electronic_thermal_conductivity_by_wiedemann_franz_300K_W_per_m_K": 27, "plasma_energy_eV": 3.0, "plasma_energy_by_axis_eV": {"a": 3.1, "c": 2.9}, "root_mean_square_fermi_speed_1e6_m_per_s": 0.45, "states_of_both_spins_at_fermi_level_per_eV_per_atom": 0.27, "electron_phonon_coupling_lambda": 0.22, "transport_electron_phonon_coupling": 0.21, "phonon_energy_below_which_half_of_the_transport_coupling_lies_meV": 12, "phonon_energy_below_which_half_of_the_resistivity_at_77K_lies_meV": 11}, "structure": {"cell": {"a": 5.628, "c": 4.018}, "sites": [["Sc", "1a", 0, 0, 0], ["Pd", "2f", 0, 0.5, 0], ["Pd", "4k", 0.2467, 0.2467, 0.5], ["Sb", "1c", 0.5, 0.5, 0]], "relaxed_in": "r²SCAN", "starting_structure": "a calculated one from the Alexandria database"}, "ground_state": {"method": "r²SCAN", "program": "dft", "energy_above_hull_meV_per_atom": 23, "magnetic_order": "none"}, "notes_on_the_results": {"notes": ["The values aren't for the structure given, but for the one to which it relaxes again in PBEsol without spin–orbit coupling, where its volume is 2.3% smaller.", "The density of states is averaged over much less than 0.1 eV, and a mean over that range differs from it.", "In μΩ cm, the resistivity is 1207 times the transport coupling, λ_tr, over the square of the plasma energy in eV, times 0.98 for how fully 300 K excites the phonons, and times 1.02 for the rest: the current favours the states that scatter least, and the bands change within kT of the Fermi level. The rise with temperature and the value at 77 K are by Ziman's formula, which at 77 K lay 10 to 80% above the full Boltzmann equation in our tests.", "The wire is a square one along a, the best of three directions at right angles, whose walls scatter every electron diffusely. Wires in other directions may differ: in our two tests on cubic metals, they gave up to 7% more in NiAl, and about twice as much in ReO₃.", "The mean free path isn't scaled to the converged plasma energy, and its convergence with the mesh for the Fermi surface wasn't checked. With an eighth of the points on the mesh for the Fermi surface, the resistivity comes out 2% lower, and the wire's differs by 1%. The full mesh's density of states is within 3% of the converged one. The phonons' own mesh wasn't refined. At q = (0.5, 0, 0) and q = (0.5, 0, 0.5) in the reciprocal axes of the cell that is given, where a distortion would double the primitive cell, the phonons are merely interpolated, so an instability there could be missed."]}, "run_times": {"this_property": ["PBEsol single point, 2 runs (8 atoms): 5 s (72 k-points) and 9 s (686 k-points) on 4 vCPUs (Intel Xeon).", "PBEsol relaxation (8 atoms, 300 k-points, 6 steps): 17 s on 4 vCPUs (Intel Xeon).", "PBEsol+SOC DFPT electron–phonon coupling with its ground state, Boltzmann resistivity and Eliashberg equations (8 atoms, 216 k-points, 8-point q-mesh, 4,096-point fine k- and q-mesh): 81 min on 60 vCPUs (Intel Xeon).", "Together these used 81 vCPU-hours."]}}